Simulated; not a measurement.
{"formula": "Rb5Li6B11O22", "space_group": "C2", "property": "an insulator's quasiparticle gap, as photoemission measures it", "method": {"name": "a repeat of G₀W₀, starting from the crystal as relaxed in r²SCAN", "program": "VASP 6.6.1", "settings": {"start": "r²SCAN"}, "as_run": ["G₀W₀ was repeated only on a coarser k-mesh and with the smaller bases, with no estimate of the repeat's own error. The corrections for finer meshes and for the largest basis are our DFT code's in both results, and are unchecked."], "by_quantity": ["band gap, least direct gap: G₀W₀ from r²SCAN"], "the_first_calculation_in_general": "One step of many-body perturbation theory corrects a starting functional's band edges for screened exchange and correlation. Excitons, phonons and spin–orbit coupling, which usually lower absorption edges, are left out. Started from r²SCAN it averaged 0.1 eV above 24 simple solids' measured gaps, and started from HSE06 0.3, scattering by 0.2. From r²SCAN, shallow filled d levels left gaps too narrow, by 1.4 eV in CuCl and 0.5 in ZnO, probably partly because our basis is incomplete. Our DFT code calculates the quasiparticle levels. Our own scripts extrapolate them in plane waves and k-points, interpolate the corrections onto the crystal's denser bands, and for heavy atoms may estimate spin–orbit coupling from its effect in r²SCAN."}, "caution": "Some of these results are doubtful; see the notes after them.", "structure": {"cell": {"a": 11.636, "b": 7.111, "c": 13.756, "beta": 106.98}, "sites": [["Rb", "2a", 0, 0, 0], ["Rb", "4c", 0.1795, 0.145, 0.7873], ["Rb", "4c", 0.2019, 0.3383, 0.4112], ["Li", "4c", 0.0805, 0.5249, 0.5946], ["Li", "4c", 0.2084, 0.3115, 0.046], ["Li", "4c", 0.2254, 0.6758, 0.7678], ["B", "2b", 0, 0.1488, 0.5], ["B", "4c", 0.0053, 0.8547, 0.4093], ["B", "4c", 0.0127, 0.7161, 0.7654], ["B", "4c", 0.0485, 0.4173, 0.164], ["B", "4c", 0.1457, 0.5602, 0.9257], ["B", "4c", 0.1572, 0.9091, 0.3162], ["O", "2b", 0, 0.3376, 0.5], ["O", "2b", 0, 0.7477, 0.5], ["O", "4c", 0.0462, 0.0453, 0.5892], ["O", "4c", 0.0517, 0.5333, 0.2454], ["O", "4c", 0.0629, 0.4119, 0.9144], ["O", "4c", 0.0633, 0.75, 0.6813], ["O", "4c", 0.07, 0.8637, 0.2253], ["O", "4c", 0.1181, 0.7105, 0.8587], ["O", "4c", 0.1305, 0.8771, 0.4067], ["O", "4c", 0.1408, 0.3125, 0.1587], ["O", "4c", 0.2362, 0.4805, 0.6831], ["O", "4c", 0.2504, 0.0558, 0.0012]], "relaxed_in": "r²SCAN", "starting_structure": "a measured one from the Crystallography Open Database"}, "values": {"band_gap_by_G₀W₀_from_r²SCAN_in_eV": 7.72, "least_direct_gap_by_G₀W₀_from_r²SCAN_in_eV": 7.9, "excess_of_the_least_direct_gap_over_the_band_gap_by_G₀W₀_from_r²SCAN_in_eV": 0.18}, "notes_on_the_results": {"notes": ["VASP repeated G₀W₀ from r²SCAN on the ground state's structure, with its own PAW files, on 2 k-points. A band edge lies off that mesh, so the two codes are taken to differ there as they do on it. VASP also repeated the runs that extrapolate the basis, up to a cutoff of 165 eV in the screening, on a coarse mesh. The corrections for finer meshes and higher cutoffs are our DFT code's.", "Band gap by G₀W₀: 7.72 eV with VASP's runs in place of those of our DFT code, against 7.75 from our DFT code alone. The least direct gap is 7.90 eV, against 7.93.", "G₀W₀ was repeated only on a coarser k-mesh and with the smaller bases, with no estimate of the repeat's own error. The corrections for finer meshes and for the largest basis are our DFT code's in both results, and are unchecked."]}, "run_times": {"this_calculation": ["VASP, G₀W₀@r²SCAN quasiparticle energies with their ground state (44 atoms, 2 k-points, 1,344 bands, 100 eV screening cutoff): 33 min on 16 vCPUs (AMD EPYC).", "VASP, G₀W₀@r²SCAN quasiparticle energies with their ground state, 2 runs (44 atoms, 2 k-points): 18 min (1,440 bands, 105 eV screening cutoff) and 37 min (2,760 bands, 165 eV screening cutoff) on 60 vCPUs.", "Together these used 64 vCPU-hours."]}}